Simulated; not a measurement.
{"series": "added H (1/4 for each (1×1) cell), on bare (100) faces of the class: group IV", "what_changes": "the material, and with it the slab's cell and thickness", "about": "These values are gathered from the members' own records, and the series may have further members that aren't given here. A pair of members is compared in the methods that have both. The methods disagree on it if two put it in opposite orders, each by more than any stated margin, and it's otherwise too close to tell if one is within that margin. Signs are counted likewise. A percentage is null where the mean size is within the margin. Agreement between methods doesn't show that they're right.", "quantities": [{"quantity": "the mean energy of 1/2 H₂(g) → H(surface), in eV", "methods_and_checks": ["r²SCAN+rVV10, on the lowest structures that a search on learned potentials and DFT's relaxations found. A mean or a change counts from the starting surface. RPBE, rev-vdW-DF2 and HSE06 are single points on the r²SCAN+rVV10 structures and lattice, and of those only rev-vdW-DF2 has dispersion. The cell keeps the untreated lattice, so a modified layer can be strained. Energies have no zero-point, thermal or spin–orbit terms, and none is a barrier. Against measurements, r²SCAN+rVV10 overbound atoms on metals by a mean 12% of their bonds (28% for halogens), where RPBE erred by 5%, and its shifts of levels were off by 38%. Both missed our marks. No binding energy was checked on a semiconductor."], "members": [{"member": "bare Ge(100), with buckled dimers (p(2×2)), at 1.6 per nm²", "note": "The added atoms lie on the surface, and break none of its back bonds.", "r²SCAN+rVV10": -0.62, "RPBE": -0.34, "rev-vdW-DF2": -0.41, "HSE06": -0.6}, {"member": "bare Si(100), with buckled dimers (p(2×2)), at 1.7 per nm²", "note": "The added atoms lie on the surface, and break none of its back bonds.", "r²SCAN+rVV10": -1.05, "RPBE": -0.84, "rev-vdW-DF2": -0.91, "HSE06": -1.06}, {"member": "bare Si₀.₅Ge₀.₅(100), with buckled dimers (p(2×2)), at 1.6 per nm²", "note": "The added atoms lie on the surface, and break none of its back bonds.", "r²SCAN+rVV10": -0.8, "RPBE": -0.54, "rev-vdW-DF2": -0.61, "HSE06": -0.79}, {"member": "bare diamond(100), with symmetric dimers (2×1), at 4.0 per nm²", "note": "The added atoms lie on the surface, and break none of its back bonds.", "r²SCAN+rVV10": -2.08, "RPBE": -1.87, "rev-vdW-DF2": -1.96, "HSE06": -2.13}], "agreement": {"margin": 0.03, "all methods": {"on_each_member's_sign": {"agree": 4, "disagree": 0}, "on_each_pair's_order": {"agree": 6, "disagree": 0}}, "RPBE against r²SCAN+rVV10": {"on_each_member's_sign": {"agree": 4, "disagree": 0}, "on_each_pair's_order": {"agree": 6, "disagree": 0}, "mean_difference": 0.24, "mean_absolute_difference_as_percent_of_the_mean_size": 21.1, "mean_absolute_difference_in_changes_between_members_as_percent_of_their_mean_size": 5.6}, "rev-vdW-DF2 against r²SCAN+rVV10": {"on_each_member's_sign": {"agree": 4, "disagree": 0}, "on_each_pair's_order": {"agree": 6, "disagree": 0}, "mean_difference": 0.165, "mean_absolute_difference_as_percent_of_the_mean_size": 14.5, "mean_absolute_difference_in_changes_between_members_as_percent_of_their_mean_size": 6.9}, "HSE06 against r²SCAN+rVV10": {"on_each_member's_sign": {"agree": 4, "disagree": 0}, "on_each_pair's_order": {"agree": 6, "disagree": 0}, "mean_difference": -0.0075, "mean_absolute_difference_as_percent_of_the_mean_size": 2.0, "mean_absolute_difference_in_changes_between_members_as_percent_of_their_mean_size": 5.0}}}, {"quantity": "the rise of the vacuum level over the slab's inside, in eV", "methods_and_checks": ["r²SCAN+rVV10, on the lowest structures that a search on learned potentials and DFT's relaxations found. A mean or a change counts from the starting surface. RPBE, rev-vdW-DF2 and HSE06 are single points on the r²SCAN+rVV10 structures and lattice, and of those only rev-vdW-DF2 has dispersion. The cell keeps the untreated lattice, so a modified layer can be strained. Energies have no zero-point, thermal or spin–orbit terms, and none is a barrier. Against measurements, r²SCAN+rVV10 overbound atoms on metals by a mean 12% of their bonds (28% for halogens), where RPBE erred by 5%, and its shifts of levels were off by 38%. Both missed our marks. No binding energy was checked on a semiconductor."], "members": [{"member": "bare Ge(100), with buckled dimers (p(2×2)), at 1.6 per nm²", "r²SCAN+rVV10": -0.03, "RPBE": 0.0, "rev-vdW-DF2": 0.0, "HSE06": -0.02}, {"member": "bare Si(100), with buckled dimers (p(2×2)), at 1.7 per nm²", "r²SCAN+rVV10": -0.1, "RPBE": -0.08, "rev-vdW-DF2": -0.07, "HSE06": -0.1}, {"member": "bare Si₀.₅Ge₀.₅(100), with buckled dimers (p(2×2)), at 1.6 per nm²", "r²SCAN+rVV10": -0.07, "RPBE": -0.04, "rev-vdW-DF2": -0.04, "HSE06": -0.05}, {"member": "bare diamond(100), with symmetric dimers (2×1), at 4.0 per nm²", "r²SCAN+rVV10": -0.74, "RPBE": -0.76, "rev-vdW-DF2": -0.77, "HSE06": -0.77}], "agreement": {"margin": 0.03, "all methods": {"on_each_member's_sign": {"agree": 3, "disagree": 0, "too_close_to_tell": 1}, "on_each_pair's_order": {"agree": 4, "disagree": 0, "too_close_to_tell": 2}}, "RPBE against r²SCAN+rVV10": {"on_each_member's_sign": {"agree": 3, "disagree": 0, "too_close_to_tell": 1}, "on_each_pair's_order": {"agree": 5, "disagree": 0, "too_close_to_tell": 1}, "mean_difference": 0.015, "mean_absolute_difference_as_percent_of_the_mean_size": 10.6, "mean_absolute_difference_in_changes_between_members_as_percent_of_their_mean_size": 7.4}, "rev-vdW-DF2 against r²SCAN+rVV10": {"on_each_member's_sign": {"agree": 3, "disagree": 0, "too_close_to_tell": 1}, "on_each_pair's_order": {"agree": 5, "disagree": 0, "too_close_to_tell": 1}, "mean_difference": 0.015, "mean_absolute_difference_as_percent_of_the_mean_size": 12.8, "mean_absolute_difference_in_changes_between_members_as_percent_of_their_mean_size": 8.3}, "HSE06 against r²SCAN+rVV10": {"on_each_member's_sign": {"agree": 3, "disagree": 0, "too_close_to_tell": 1}, "on_each_pair's_order": {"agree": 4, "disagree": 0, "too_close_to_tell": 2}, "mean_difference": 0.0, "mean_absolute_difference_as_percent_of_the_mean_size": 6.4, "mean_absolute_difference_in_changes_between_members_as_percent_of_their_mean_size": 7.4}}}]}